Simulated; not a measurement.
{"formula": "BaAu11Al", "space_group": "C2/m", "property": "plasma frequency and Fermi velocity", "method": {"name": "r²SCAN", "program": "The DFT code and BoltzTraP2 26.3.1", "known_error": "In our tests on 28 metals, its plasma frequencies missed the measured ones by 13% in the median and were mostly too high, most of all in the magnets Fe and FeSn, at 1.7 and 2.6 times the measured."}, "notes": ["BoltzTraP2 interpolated the bands from 5141 irreducible k-points. The sums over the Fermi surface are at 300 K, without spin–orbit coupling. The plasma frequency is Drude's, unscreened. All electrons are taken to have one mean free path λ, which isn't calculated. Correlations that make electrons heavier are left out."], "structure": {"cell": {"a": 5.501, "b": 12.956, "c": 7.432, "beta": 106.82}, "sites": [["Ba", "2a", 0, 0, 0], ["Au", "2c", 0, 0, 0.5], ["Au", "4e", 0.25, 0.25, 0], ["Au", "8j", 0.0813, 0.3905, 0.2359], ["Au", "8j", 0.1447, 0.1782, 0.3497], ["Al", "2d", 0, 0.5, 0.5]], "relaxed_in": "r²SCAN", "starting_structure": "a calculated one from the Alexandria database"}, "values": {"plasma_frequency_eV": 4.52, "rms_fermi_velocity_1e5_m_per_s": 7.72, "resistivity_times_mean_free_path_1e-16_ohm_m2": 19.7, "lowest_plasma_frequency_eV": 3.82, "highest_plasma_frequency_eV": 5.24, "resistivity_times_mean_free_path_along_best_axis_1e-16_ohm_m2": 14.9, "resistivity_times_mean_free_path_along_worst_axis_1e-16_ohm_m2": 25.7}, "ground_state": {"method": "r²SCAN", "program": "dft", "energy_above_hull_meV_per_atom": 11, "magnetic_order": "none"}, "notes_on_the_results": {"notes": ["The plasma frequency is 5.24 eV at 2° from [10−1], 4.37 along b and 3.82 at 16° from [101], with a root mean square of 4.52. On their own k-mesh, these sums have 0.26 states per eV and atom at the Fermi level.", "The resistivity times λ is 14.9 × 10⁻¹⁶ Ω m² at 7° from [10−1], 21.5 along b and 25.7 at 10° from [101], with a harmonic mean of 19.7."]}, "run_times": {"this_property": ["r²SCAN single point with band energies, 17 runs (13 atoms, 192 k-points): from 19 s (bands at 98 k-points) to 47 s (bands at 734 k-points) on 16 vCPUs (AMD EPYC), summing to 11 min.", "BoltzTraP2, band interpolation and Boltzmann transport, 4 runs (13 atoms): from 6 s (5 bands, 98 irreducible k-points) to 18 s (6 bands, 1,821 irreducible k-points) on 4 vCPUs (Intel Xeon), summing to 45 s.", "BoltzTraP2, band interpolation and Boltzmann transport (13 atoms, 6 bands, 5,141 irreducible k-points): 81 s on 32 vCPUs (AMD EPYC).", "Together these used 3.7 vCPU-hours."]}}